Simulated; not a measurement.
{"formula": "Sc3Zr3MnTe2", "space_group": "P-62m", "property": "magnetic ground state among collinear orders", "method": {"name": "r²SCAN", "program": "dft", "known_error": "On metals of V to Ni other than oxides and halides in our tests, it told rightly whether a magnet has a net moment or is an antiferromagnet in 82 of 96, made strong magnets' net moments 14% too large on average, and gave moments to 13 of 22 that have no magnetic order. Its competing phases and elements may have used any of our builds. Put on one zero, their energies agreed within 0.13 meV per atom in nine of ten, but about one magnetic run in fifty ended in another state."}, "notes": ["The moments are spins alone, and a site's is that within a sphere whose radius is about 0.4 of its atom's shortest bond.", "The values with spin–orbit coupling rest on a further run, with no atom moved and the spins started along c. All the others leave it out.", "The polarisation is averaged over about 0.1 eV.", "Moments that are too large can reverse the polarisation's sign, as they do in iron.", "In our tests r²SCAN made most magnetic metals' net moments too large, a few by over half. A weak moment can be several times too large, and even a large one may not be real."], "caution": "Some of these results are doubtful; see the notes after them.", "structure": {"cell": {"a": 7.732, "c": 3.878}, "sites": [["Sc", "3f", 0.3966, 0, 0], ["Zr", "3g", 0.7645, 0, 0.5], ["Mn", "1a", 0, 0, 0], ["Te", "2d", "1/3", "2/3", 0.5]], "relaxed_in": "r²SCAN", "starting_structure": "a calculated one from the Open Quantum Materials Database"}, "values": {"magnetic_order": "ferromagnetic", "kind_of_order_is_decided_in_this_method": true, "net_moment_μB_per_formula_unit": 3.1, "magnetisation_T": 0.18, "site_moments_μB": {"Sc": 0.08, "Zr": -0.05, "Mn": 2.89}, "spin_polarisation_at_fermi_level_percent": 6, "with_spin_orbit": {"sizes_of_spin_moments_μB": {"Mn": 2.9}, "net_spin_moment_μB_per_formula_unit": 3.08}, "without_it_on_the_same_k_points": {"sizes_of_spin_moments_μB": {"Mn": 2.91}, "net_spin_moment_μB_per_formula_unit": 3.08}, "list_of_orders": [{"order": "parallel spins", "energy_meV_per_magnetic_atom": 0}, {"order": "spins opposed in none of the Mn–Mn pairs at 3.88 Å and 1/3 at 7.73 Å", "energy_meV_per_magnetic_atom": 23}, {"order": "spins opposed in none of the Mn–Mn pairs at 3.88 Å and 2/3 at 7.73 Å", "energy_meV_per_magnetic_atom": 40}, {"order": "spins opposed in all of the Mn–Mn pairs at 3.88 Å and 2/3 at 7.73 Å", "energy_meV_per_magnetic_atom": 170}]}, "ground_state": {"method": "r²SCAN", "program": "dft", "energy_above_hull_meV_per_atom": 19}, "notes_on_the_results": {"notes": ["By their coarse meshes of k-points, the list's energies can be several meV off.", "This is the lowest state found from six collinear starts. The list's distances and energies, per Mn, are from rougher runs with fewer k-points, on the structure relaxed from parallel spins. With the two compared states relaxed and with the full k-points, the best other state of short period (spins opposed in none of the pairs at 3.88 Å and 2/3 at 7.73 Å) lies 40 meV per Mn higher. An order that turns over less often, as with two layers up and two down, or unevenly, as with one spin in four, lies closer to parallel spins, at +23 meV per Mn with the full k-points, but isn't counted as the best other state. The list leaves out further states, from +175 up."]}}